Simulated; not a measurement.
{"formula": "Ta5Si3", "space_group": "I4/mcm", "property": "relaxed structure and ground state", "method": {"name": "RPBE", "program": "dft", "in_general": "The crystal is relaxed with density functional theory in a plane-wave PAW code, using RPBE, a GGA functional, with spin. DFT starts from a learned potential's guess (PET-MAD or PET-OMat) where that lies near the starting structure, and from the starting structure too where the guess goes far. A few collinear magnetic orders are tried wherever a moment survives, and the relaxation keeps the starting symmetry unless such an order lowers it. All this is at 0 K, for perfectly ordered crystals, without zero-point energy, spin–orbit coupling, a Hubbard U or long-range dispersion forces."}, "structure": {"cell": {"a": 6.585, "c": 12}, "sites": [["Ta", "4c", 0, 0, 0], ["Ta", "16l", 0.1647, 0.6647, 0.1503], ["Si", "4a", 0, 0, 0.25], ["Si", "8h", 0.3698, 0.8698, 0]], "relaxed_in": "RPBE", "starting_structure": "a measured one from the Crystallography Open Database", "before_relaxation": {"space_group": "I4/mcm", "cell": {"a": 6.517, "c": 11.873}, "sites": [["Ta", "4c", 0, 0, 0], ["Ta", "16l", 0.166, 0.666, 0.15], ["Si", "4a", 0, 0, 0.25], ["Si", "8h", 0.375, 0.875, 0]]}}, "values": {"volume_Å3_per_atom": 16.26, "density_g_per_cm3": 12.62, "formation_energy_eV_per_atom": -0.6, "band_gap_eV": 0.0, "magnetic_order": "none"}, "measured": ["Measured at an unlisted temperature: a = 6.517 Å and c = 11.873 Å (Planseeberichte für Pulvermetallurgie 9, 54, 1961; COD 1528331). The relaxed volume is 3.2% larger. In the measured cell, the relaxed fractional coordinates put every atom within 0.05 Å of its measured place. One Si atom's nearest Si in the measured crystal lies at 2.30 Å, and in the relaxed one those two lie 2.43 Å apart. Either the calculation or the measurement may be at fault, since published coordinates are often much less sure than the cell."], "notes_on_the_results": {"notes": ["Relaxed Ta₅Si₃: space group I4/mcm, 16 atoms in the primitive cell, 16.26 Å³ per atom, 12.62 g/cm³", "Neighbours: Ta1 has 6 Si (4 at 2.58 and 2 at 3.00 Å) and 8 Ta at 3.05 Å. Ta2 has 5 Si (1 at 2.63, 2 at 2.66 and 2 at 2.74 Å) and 10 Ta at 2.87 to 3.48 Å. Si1 has 10 Ta (8 at 2.74 and 2 at 3.00 Å). Si2 has 1 Si at 2.43 Å and 8 Ta (2 at 2.58, 2 at 2.63 and 4 at 2.66 Å).", "Formation energy: −0.600 eV per atom, from bcc Ta (space group Im-3m) and Si (space group Fd-3m).", "Magnetism: no moments. No lower state came from starting with parallel spins.", "Band gap (RPBE): none, so it is a metal. The density of states at the Fermi level, averaged over about 0.1 eV, is 0.37 per eV per atom."]}, "run_times": {"this_calculation": ["RPBE single point, 5 runs (16 atoms): from 12 s (147 k-points, spin-polarised, light settings) to 31 s (392 k-points) on 4 vCPUs (Intel Xeon), summing to 96 s.", "RPBE relaxation (16 atoms, 144 k-points, 6 steps): 29 s on 4 vCPUs (Intel Xeon).", "RPBE single point with band energies (16 atoms, 200 k-points, bands at 90 k-points): 7 s on 16 vCPUs (AMD EPYC).", "Together these used 10 vCPU-minutes."]}}